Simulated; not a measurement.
{"formula": "Ba5B4O10F2", "space_group": "C2/c", "property": "infrared spectrum", "method": {"name": "r²SCAN, from the harmonic vibrations at Γ and the Born charges", "program": "dft", "known_error": "In our tests of r²SCAN on 200 measured infrared and Raman lines of 41 crystals, half of the frequencies were within 1.6% and nine in ten within 7%, soft ones worst, but no intensity was compared with a measurement."}, "notes": ["By symmetry, the optical modes are 31Ag + 32Bg, seen in Raman spectra alone; and 30Au + 30Bu, seen in infrared spectra alone.", "Only a few kinds of bond are examined in naming a mode's motion, so it may also stretch others.", "The lines are at their harmonic, transverse frequencies. Stability away from Γ wasn't calculated. Intensities are areas, averaged over directions and for a mole of the formula as it's written. A relative one has the largest as 100, and is null where symmetry forbids the line. Brackets give the direction of the field that is absorbed. Only the main shares of the kinetic energy are given.", "The remaining notes are on the crystal's structure and ground state.", "The gap in r²SCAN is typically 20 to 30% too narrow, by our tests."], "caution": "Some of these results are doubtful; see the notes after them.", "values": {"infrared_active_lines": 60, "strongest_line_cm-1": 1353, "its_intensity_km_per_mol": 2655, "total_intensity_km_per_mol": 13452, "highest_polar_longitudinal_frequency_cm-1": 1430, "lines": [{"frequency_cm-1": 47, "symmetry": "Bg", "relative_intensity": null, "raman_active": true, "kinetic_energy": "Ba 70%, O 20%"}, {"frequency_cm-1": 55, "symmetry": "Ag", "relative_intensity": null, "raman_active": true, "kinetic_energy": "Ba 81%"}, {"frequency_cm-1": 56, "symmetry": "Bu (⊥ b)", "relative_intensity": 3, "raman_active": false, "kinetic_energy": "Ba 73%, O 18%"}, {"frequency_cm-1": 57, "symmetry": "Au (∥ b)", "relative_intensity": 0, "raman_active": false, "kinetic_energy": "Ba 79%, O 17%"}, {"frequency_cm-1": 62, "symmetry": "Bu (⊥ b)", "relative_intensity": 2, "raman_active": false, "kinetic_energy": "Ba 86%"}, {"frequency_cm-1": 66, "symmetry": "Bg", "relative_intensity": null, "raman_active": true, "kinetic_energy": "Ba 80%, O 15%"}, {"frequency_cm-1": 71, "symmetry": "Au (∥ b)", "relative_intensity": 0, "raman_active": false, "kinetic_energy": "Ba 88%"}, {"frequency_cm-1": 73, "symmetry": "Bg", "relative_intensity": null, "raman_active": true, "kinetic_energy": "Ba 82%"}, {"frequency_cm-1": 73, "symmetry": "Ag", "relative_intensity": null, "raman_active": true, "kinetic_energy": "Ba 91%"}, {"frequency_cm-1": 74, "symmetry": "Bu (⊥ b)", "relative_intensity": 2, "raman_active": false, "kinetic_energy": "Ba 81%, O 16%"}, {"frequency_cm-1": 76, "symmetry": "Bg", "relative_intensity": null, "raman_active": true, "kinetic_energy": "Ba 91%"}, {"frequency_cm-1": 79, "symmetry": "Ag", "relative_intensity": null, "raman_active": true, "kinetic_energy": "Ba 85%"}, {"frequency_cm-1": 83, "symmetry": "Ag", "relative_intensity": null, "raman_active": true, "kinetic_energy": "Ba 84%"}, {"frequency_cm-1": 87, "symmetry": "Bu (⊥ b)", "relative_intensity": 2, "raman_active": false, "kinetic_energy": "Ba 87%"}, {"frequency_cm-1": 87, "symmetry": "Au (∥ b)", "relative_intensity": 0, "raman_active": false, "kinetic_energy": "Ba 88%"}, {"frequency_cm-1": 91, "symmetry": "Bg", "relative_intensity": null, "raman_active": true, "kinetic_energy": "Ba 63%, O 31%"}, {"frequency_cm-1": 94, "symmetry": "Ag", "relative_intensity": null, "raman_active": true, "kinetic_energy": "Ba 91%"}, {"frequency_cm-1": 94, "symmetry": "Au (∥ b)", "relative_intensity": 0, "raman_active": false, "kinetic_energy": "Ba 88%"}, {"frequency_cm-1": 100, "symmetry": "Bg", "relative_intensity": null, "raman_active": true, "kinetic_energy": "Ba 54%, O 23%, F 18%"}, {"frequency_cm-1": 101, "symmetry": "Au (∥ b)", "relative_intensity": 0, "raman_active": false, "kinetic_energy": "Ba 77%, O 19%"}, {"frequency_cm-1": 102, "symmetry": "Bu (⊥ b)", "relative_intensity": 0, "raman_active": false, "kinetic_energy": "Ba 75%, O 19%"}, {"frequency_cm-1": 107, "symmetry": "Ag", "relative_intensity": null, "raman_active": true, "kinetic_energy": "Ba 76%, O 16%"}, {"frequency_cm-1": 109, "symmetry": "Ag", "relative_intensity": null, "raman_active": true, "kinetic_energy": "Ba 74%, O 22%"}, {"frequency_cm-1": 112, "symmetry": "Bg", "relative_intensity": null, "raman_active": true, "kinetic_energy": "Ba 69%, O 28%"}, {"frequency_cm-1": 116, "symmetry": "Bu (⊥ b)", "relative_intensity": 2, "raman_active": false, "kinetic_energy": "Ba 89%"}, {"frequency_cm-1": 122, "symmetry": "Au (∥ b)", "relative_intensity": 0, "raman_active": false, "kinetic_energy": "O 51%, Ba 38%"}, {"frequency_cm-1": 123, "symmetry": "Bg", "relative_intensity": null, "raman_active": true, "kinetic_energy": "Ba 60%, O 29%"}, {"frequency_cm-1": 125, "symmetry": "Bg", "relative_intensity": null, "raman_active": true, "kinetic_energy": "Ba 55%, O 39%"}, {"frequency_cm-1": 125, "symmetry": "Au (∥ b)", "relative_intensity": 1, "raman_active": false, "kinetic_energy": "O 42%, Ba 30%, F 24%"}, {"frequency_cm-1": 125, "symmetry": "Ag", "relative_intensity": null, "raman_active": true, "kinetic_energy": "O 39%, Ba 38%, F 20%"}, {"frequency_cm-1": 126, "symmetry": "Bu (⊥ b)", "relative_intensity": 12, "raman_active": false, "kinetic_energy": "O 45%, Ba 31%, F 18%"}, {"frequency_cm-1": 129, "symmetry": "Bg", "relative_intensity": null, "raman_active": true, "kinetic_energy": "Ba 68%, O 23%"}, {"frequency_cm-1": 129, "symmetry": "Bu (⊥ b)", "relative_intensity": 7, "raman_active": false, "kinetic_energy": "O 55%, F 21%, Ba 19%"}, {"frequency_cm-1": 137, "symmetry": "Ag", "relative_intensity": null, "raman_active": true, "kinetic_energy": "O 85%"}, {"frequency_cm-1": 140, "symmetry": "Bg", "relative_intensity": null, "raman_active": true, "kinetic_energy": "O 55%, Ba 28%"}, {"frequency_cm-1": 143, "symmetry": "Au (∥ b)", "relative_intensity": 3, "raman_active": false, "kinetic_energy": "Ba 49%, O 36%"}, {"frequency_cm-1": 146, "symmetry": "Bu (⊥ b)", "relative_intensity": 13, "raman_active": false, "kinetic_energy": "O 49%, F 28%"}, {"frequency_cm-1": 151, "symmetry": "Bu (⊥ b)", "relative_intensity": 2, "raman_active": false, "kinetic_energy": "O 77%, Ba 21%"}, {"frequency_cm-1": 160, "symmetry": "Au (∥ b)", "relative_intensity": 0, "raman_active": false, "kinetic_energy": "O 80%", "motion": "turns B₂O₅ groups"}, {"frequency_cm-1": 161, "symmetry": "Ag", "relative_intensity": null, "raman_active": true, "kinetic_energy": "O 73%"}, {"frequency_cm-1": 164, "symmetry": "Bg", "relative_intensity": null, "raman_active": true, "kinetic_energy": "O 73%"}, {"frequency_cm-1": 166, "symmetry": "Ag", "relative_intensity": null, "raman_active": true, "kinetic_energy": "O 70%"}, {"frequency_cm-1": 169, "symmetry": "Bu (⊥ b)", "relative_intensity": 0, "raman_active": false, "kinetic_energy": "O 65%, Ba 21%", "motion": "shifts B₂O₅ groups"}, {"frequency_cm-1": 169, "symmetry": "Au (∥ b)", "relative_intensity": 21, "raman_active": false, "kinetic_energy": "O 67%, Ba 19%", "motion": "shifts B₂O₅ groups"}, {"frequency_cm-1": 174, "symmetry": "Ag", "relative_intensity": null, "raman_active": true, "kinetic_energy": "O 71%", "motion": "shifts B₂O₅ groups"}, {"frequency_cm-1": 177, "symmetry": "Bg", "relative_intensity": null, "raman_active": true, "kinetic_energy": "O 64%, Ba 24%"}, {"frequency_cm-1": 180, "symmetry": "Bu (⊥ b)", "relative_intensity": 5, "raman_active": false, "kinetic_energy": "O 68%, F 18%"}, {"frequency_cm-1": 182, "symmetry": "Au (∥ b)", "relative_intensity": 0, "raman_active": false, "kinetic_energy": "O 48%, F 32%"}, {"frequency_cm-1": 183, "symmetry": "Bg", "relative_intensity": null, "raman_active": true, "kinetic_energy": "O 57%, F 35%"}, {"frequency_cm-1": 192, "symmetry": "Ag", "relative_intensity": null, "raman_active": true, "kinetic_energy": "O 48%, F 40%"}, {"frequency_cm-1": 194, "symmetry": "Bu (⊥ b)", "relative_intensity": 11, "raman_active": false, "kinetic_energy": "O 70%"}, {"frequency_cm-1": 194, "symmetry": "Au (∥ b)", "relative_intensity": 4, "raman_active": false, "kinetic_energy": "O 60%, F 20%"}, {"frequency_cm-1": 200, "symmetry": "Bg", "relative_intensity": null, "raman_active": true, "kinetic_energy": "O 77%"}, {"frequency_cm-1": 204, "symmetry": "Ag", "relative_intensity": null, "raman_active": true, "kinetic_energy": "O 72%"}, {"frequency_cm-1": 205, "symmetry": "Bu (⊥ b)", "relative_intensity": 5, "raman_active": false, "kinetic_energy": "O 75%"}, {"frequency_cm-1": 205, "symmetry": "Au (∥ b)", "relative_intensity": 1, "raman_active": false, "kinetic_energy": "O 71%"}, {"frequency_cm-1": 206, "symmetry": "Ag", "relative_intensity": null, "raman_active": true, "kinetic_energy": "O 80%"}, {"frequency_cm-1": 207, "symmetry": "Bg", "relative_intensity": null, "raman_active": true, "kinetic_energy": "O 73%"}, {"frequency_cm-1": 217, "symmetry": "Bg", "relative_intensity": null, "raman_active": true, "kinetic_energy": "O 59%, F 27%"}, {"frequency_cm-1": 218, "symmetry": "Au (∥ b)", "relative_intensity": 7, "raman_active": false, "kinetic_energy": "O 68%, F 17%"}, {"frequency_cm-1": 222, "symmetry": "Ag", "relative_intensity": null, "raman_active": true, "kinetic_energy": "O 80%"}, {"frequency_cm-1": 230, "symmetry": "Au (∥ b)", "relative_intensity": 0, "raman_active": false, "kinetic_energy": "O 77%"}, {"frequency_cm-1": 241, "symmetry": "Ag", "relative_intensity": null, "raman_active": true, "kinetic_energy": "F 82%"}, {"frequency_cm-1": 242, "symmetry": "Bu (⊥ b)", "relative_intensity": 8, "raman_active": false, "kinetic_energy": "F 78%, O 16%"}, {"frequency_cm-1": 244, "symmetry": "Bg", "relative_intensity": null, "raman_active": true, "kinetic_energy": "O 53%, F 36%"}, {"frequency_cm-1": 247, "symmetry": "Bu (⊥ b)", "relative_intensity": 6, "raman_active": false, "kinetic_energy": "F 75%, O 19%"}, {"frequency_cm-1": 256, "symmetry": "Bg", "relative_intensity": null, "raman_active": true, "kinetic_energy": "F 55%, O 37%"}, {"frequency_cm-1": 257, "symmetry": "Au (∥ b)", "relative_intensity": 0, "raman_active": false, "kinetic_energy": "F 67%, O 23%"}, {"frequency_cm-1": 258, "symmetry": "Bu (⊥ b)", "relative_intensity": 2, "raman_active": false, "kinetic_energy": "O 90%", "motion": "bends B₂O₅ groups"}, {"frequency_cm-1": 270, "symmetry": "Ag", "relative_intensity": null, "raman_active": true, "kinetic_energy": "O 75%"}, {"frequency_cm-1": 278, "symmetry": "Ag", "relative_intensity": null, "raman_active": true, "kinetic_energy": "F 80%"}, {"frequency_cm-1": 290, "symmetry": "Au (∥ b)", "relative_intensity": 3, "raman_active": false, "kinetic_energy": "F 69%, O 26%"}, {"frequency_cm-1": 295, "symmetry": "Au (∥ b)", "relative_intensity": 0, "raman_active": false, "kinetic_energy": "O 79%, F 16%", "motion": "bends B₂O₅ groups"}, {"frequency_cm-1": 296, "symmetry": "Bg", "relative_intensity": null, "raman_active": true, "kinetic_energy": "F 57%, O 37%"}, {"frequency_cm-1": 303, "symmetry": "Bu (⊥ b)", "relative_intensity": 1, "raman_active": false, "kinetic_energy": "O 64%, F 21%"}, {"frequency_cm-1": 415, "symmetry": "Au (∥ b)", "relative_intensity": 0, "raman_active": false, "kinetic_energy": "O 90%", "motion": "bends B₂O₅ groups"}, {"frequency_cm-1": 418, "symmetry": "Bg", "relative_intensity": null, "raman_active": true, "kinetic_energy": "O 89%", "motion": "bends B₂O₅ groups"}, {"frequency_cm-1": 420, "symmetry": "Ag", "relative_intensity": null, "raman_active": true, "kinetic_energy": "O 89%", "motion": "bends B₂O₅ groups"}, {"frequency_cm-1": 420, "symmetry": "Bu (⊥ b)", "relative_intensity": 0, "raman_active": false, "kinetic_energy": "O 89%", "motion": "bends B₂O₅ groups"}, {"frequency_cm-1": 538, "symmetry": "Bg", "relative_intensity": null, "raman_active": true, "kinetic_energy": "O 87%", "motion": "bends B₂O₅ groups"}, {"frequency_cm-1": 540, "symmetry": "Ag", "relative_intensity": null, "raman_active": true, "kinetic_energy": "O 86%", "motion": "bends B₂O₅ groups"}, {"frequency_cm-1": 547, "symmetry": "Au (∥ b)", "relative_intensity": 1, "raman_active": false, "kinetic_energy": "O 86%", "motion": "bends B₂O₅ groups"}, {"frequency_cm-1": 549, "symmetry": "Bu (⊥ b)", "relative_intensity": 2, "raman_active": false, "kinetic_energy": "O 85%", "motion": "bends B₂O₅ groups"}, {"frequency_cm-1": 572, "symmetry": "Ag", "relative_intensity": null, "raman_active": true, "kinetic_energy": "O 84%, B 16%", "motion": "bends B₂O₅ groups"}, {"frequency_cm-1": 573, "symmetry": "Bu (⊥ b)", "relative_intensity": 4, "raman_active": false, "kinetic_energy": "O 83%, B 17%", "motion": "bends B₂O₅ groups"}, {"frequency_cm-1": 573, "symmetry": "Au (∥ b)", "relative_intensity": 0, "raman_active": false, "kinetic_energy": "O 85%", "motion": "bends B₂O₅ groups"}, {"frequency_cm-1": 578, "symmetry": "Bg", "relative_intensity": null, "raman_active": true, "kinetic_energy": "O 83%, B 17%", "motion": "bends B₂O₅ groups"}, {"frequency_cm-1": 595, "symmetry": "Bu (⊥ b)", "relative_intensity": 5, "raman_active": false, "kinetic_energy": "O 82%, B 18%", "motion": "bends B₂O₅ groups"}, {"frequency_cm-1": 599, "symmetry": "Au (∥ b)", "relative_intensity": 1, "raman_active": false, "kinetic_energy": "O 83%, B 17%", "motion": "bends B₂O₅ groups"}, {"frequency_cm-1": 600, "symmetry": "Bg", "relative_intensity": null, "raman_active": true, "kinetic_energy": "O 83%, B 17%", "motion": "bends B₂O₅ groups"}, {"frequency_cm-1": 604, "symmetry": "Ag", "relative_intensity": null, "raman_active": true, "kinetic_energy": "O 85%", "motion": "bends B₂O₅ groups"}, {"frequency_cm-1": 723, "symmetry": "Au (∥ b)", "relative_intensity": 5, "raman_active": false, "kinetic_energy": "B 77%, O 22%", "motion": "bends B₂O₅ groups"}, {"frequency_cm-1": 727, "symmetry": "Bu (⊥ b)", "relative_intensity": 4, "raman_active": false, "kinetic_energy": "B 76%, O 24%", "motion": "bends B₂O₅ groups"}, {"frequency_cm-1": 735, "symmetry": "Bg", "relative_intensity": null, "raman_active": true, "kinetic_energy": "B 74%, O 26%", "motion": "bends B₂O₅ groups"}, {"frequency_cm-1": 737, "symmetry": "Ag", "relative_intensity": null, "raman_active": true, "kinetic_energy": "B 73%, O 27%", "motion": "bends B₂O₅ groups"}, {"frequency_cm-1": 752, "symmetry": "Bu (⊥ b)", "relative_intensity": 2, "raman_active": false, "kinetic_energy": "B 65%, O 35%", "motion": "bends B₂O₅ groups"}, {"frequency_cm-1": 753, "symmetry": "Au (∥ b)", "relative_intensity": 0, "raman_active": false, "kinetic_energy": "B 65%, O 35%", "motion": "bends B₂O₅ groups"}, {"frequency_cm-1": 759, "symmetry": "Bg", "relative_intensity": null, "raman_active": true, "kinetic_energy": "B 68%, O 32%", "motion": "bends B₂O₅ groups"}, {"frequency_cm-1": 759, "symmetry": "Ag", "relative_intensity": null, "raman_active": true, "kinetic_energy": "B 70%, O 30%", "motion": "bends B₂O₅ groups"}, {"frequency_cm-1": 825, "symmetry": "Bu (⊥ b)", "relative_intensity": 7, "raman_active": false, "kinetic_energy": "O 74%, B 26%", "motion": "stretches B–O symmetrically"}, {"frequency_cm-1": 826, "symmetry": "Ag", "relative_intensity": null, "raman_active": true, "kinetic_energy": "O 74%, B 26%", "motion": "stretches B–O symmetrically"}, {"frequency_cm-1": 828, "symmetry": "Bg", "relative_intensity": null, "raman_active": true, "kinetic_energy": "O 73%, B 27%", "motion": "stretches B–O symmetrically"}, {"frequency_cm-1": 831, "symmetry": "Au (∥ b)", "relative_intensity": 0, "raman_active": false, "kinetic_energy": "O 75%, B 25%", "motion": "stretches B–O symmetrically"}, {"frequency_cm-1": 962, "symmetry": "Au (∥ b)", "relative_intensity": 0, "raman_active": false, "kinetic_energy": "O 98%", "motion": "stretches B–O"}, {"frequency_cm-1": 962, "symmetry": "Bu (⊥ b)", "relative_intensity": 2, "raman_active": false, "kinetic_energy": "O 99%", "motion": "stretches B–O"}, {"frequency_cm-1": 963, "symmetry": "Bg", "relative_intensity": null, "raman_active": true, "kinetic_energy": "O 98%", "motion": "stretches B–O"}, {"frequency_cm-1": 965, "symmetry": "Ag", "relative_intensity": null, "raman_active": true, "kinetic_energy": "O 99%", "motion": "stretches B–O"}, {"frequency_cm-1": 1094, "symmetry": "Bu (⊥ b)", "relative_intensity": 97, "raman_active": false, "kinetic_energy": "B 64%, O 36%", "motion": "stretches B–O"}, {"frequency_cm-1": 1102, "symmetry": "Au (∥ b)", "relative_intensity": 32, "raman_active": false, "kinetic_energy": "B 64%, O 36%", "motion": "stretches B–O"}, {"frequency_cm-1": 1105, "symmetry": "Bg", "relative_intensity": null, "raman_active": true, "kinetic_energy": "B 64%, O 36%", "motion": "stretches B–O"}, {"frequency_cm-1": 1130, "symmetry": "Ag", "relative_intensity": null, "raman_active": true, "kinetic_energy": "B 64%, O 36%", "motion": "stretches B–O"}, {"frequency_cm-1": 1230, "symmetry": "Ag", "relative_intensity": null, "raman_active": true, "kinetic_energy": "B 68%, O 32%", "motion": "stretches B–O symmetrically"}, {"frequency_cm-1": 1232, "symmetry": "Bg", "relative_intensity": null, "raman_active": true, "kinetic_energy": "B 69%, O 31%", "motion": "stretches B–O symmetrically"}, {"frequency_cm-1": 1234, "symmetry": "Bu (⊥ b)", "relative_intensity": 37, "raman_active": false, "kinetic_energy": "B 69%, O 31%", "motion": "stretches B–O symmetrically"}, {"frequency_cm-1": 1245, "symmetry": "Au (∥ b)", "relative_intensity": 2, "raman_active": false, "kinetic_energy": "B 70%, O 30%", "motion": "stretches B–O symmetrically"}, {"frequency_cm-1": 1331, "symmetry": "Bg", "relative_intensity": null, "raman_active": true, "kinetic_energy": "B 74%, O 26%", "motion": "stretches B–O antisymmetrically"}, {"frequency_cm-1": 1343, "symmetry": "Bu (⊥ b)", "relative_intensity": 35, "raman_active": false, "kinetic_energy": "B 74%, O 26%", "motion": "stretches B–O antisymmetrically"}, {"frequency_cm-1": 1344, "symmetry": "Ag", "relative_intensity": null, "raman_active": true, "kinetic_energy": "B 74%, O 26%", "motion": "stretches B–O antisymmetrically"}, {"frequency_cm-1": 1353, "symmetry": "Au (∥ b)", "relative_intensity": 100, "raman_active": false, "kinetic_energy": "B 73%, O 27%", "motion": "stretches B–O antisymmetrically"}, {"frequency_cm-1": 1371, "symmetry": "Ag", "relative_intensity": null, "raman_active": true, "kinetic_energy": "B 74%, O 26%", "motion": "stretches B–O antisymmetrically"}, {"frequency_cm-1": 1387, "symmetry": "Bu (⊥ b)", "relative_intensity": 24, "raman_active": false, "kinetic_energy": "B 74%, O 26%", "motion": "stretches B–O antisymmetrically"}, {"frequency_cm-1": 1391, "symmetry": "Au (∥ b)", "relative_intensity": 18, "raman_active": false, "kinetic_energy": "B 74%, O 26%", "motion": "stretches B–O antisymmetrically"}, {"frequency_cm-1": 1398, "symmetry": "Bg", "relative_intensity": null, "raman_active": true, "kinetic_energy": "B 73%, O 27%", "motion": "stretches B–O antisymmetrically"}]}, "structure": {"cell": {"a": 20.719, "b": 7.129, "c": 8.594, "beta": 95.05}, "sites": [["Ba", "4e", 0, 0.0537, 0.25], ["Ba", "8f", 0.0851, 0.3838, 0.607], ["Ba", "8f", 0.1998, 0.1127, 0.3065], ["B", "8f", 0.0943, 0.1828, 0.994], ["B", "8f", 0.1882, 0.3685, 0.9155], ["O", "8f", 0.0417, 0.2681, 0.9186], ["O", "8f", 0.0958, -0.0008, 0.54], ["O", "8f", 0.1503, 0.2983, 0.0346], ["O", "8f", 0.187, 0.2637, 0.7833], ["O", "8f", 0.2204, 0.469, 0.4414], ["F", "8f", 0.0805, 0.3235, 0.3033]], "relaxed_in": "r²SCAN", "starting_structure": "a measured one from the Crystallography Open Database"}, "ground_state": {"method": "r²SCAN", "program": "dft", "energy_above_hull_meV_per_atom": 0, "magnetic_order": "none"}, "notes_on_the_results": {"notes": ["The second strongest line, at 1094 cm⁻¹, is 97% as strong as the strongest, so a small error could make them change places.", "The Born charges, as means over directions and each element's atoms, are 2.68 for Ba, 1.97 for B, −1.85 for O and −1.40 for F. A line's dipole needn't follow from the mean Born charges, since their principal values run from 0.47 to 2.91 for B and from −2.70 to −1.24 for O."]}, "run_times": {"this_property": ["r²SCAN DFPT Γ-point phonons, permittivity and Born charges with their ground state (42 atoms, 16 k-points, further k-points of its own for the field's response): 87 s on 16 vCPUs (AMD EPYC)."]}}